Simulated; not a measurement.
{"formula": "NiRhIr2", "space_group": "I-4m2", "property": "magnetic ordering temperature, exchange couplings and magnons", "method": {"name": "r²SCAN linear response, with a classical Monte Carlo", "program": "The DFT code and UppASD 6.0.2"}, "notes": ["The spins are turned slightly, with all the electrons free to relax, and the energy is mapped on E = −Σ J e·e over pairs of unit vectors, so a positive J favours parallel spins.", "The model leaves out anisotropy, which can hold a collinear order against a small gain.", "The Curie–Weiss temperature is much rougher than an ordering temperature, and can have the wrong sign where couplings compete.", "A coupling's neighbours are the number of such pairs that an atom of its first site has, on average.", "An element's sites are numbered as they come in the structure.", "The values leave out spin–orbit coupling.", "The remaining notes are on the crystal's structure and ground state.", "r²SCAN can give a metal moments that are too large, or that the real one lacks, and can choose the wrong order."], "caution": "Some of these results are doubtful; see the notes after them.", "values": {"curie_temperature_K": null, "mean_field_temperature_K": null, "curie_weiss_temperature_K": 164, "model_keeps_the_order": false, "magnon_bandwidth_meV": null, "mean_spins_with_what_they_induce_μB": {"Ni": 1.21}, "chief_couplings": [{"pair": "Ni–Ni", "distance_Å": 3.75, "neighbours": 4, "J_meV": 3.92}, {"pair": "Ni–Ni", "distance_Å": 4.61, "neighbours": 8, "J_meV": 4.82}, {"pair": "Ni–Ni", "distance_Å": 5.31, "neighbours": 4, "J_meV": -1.87}, {"pair": "Ni–Ni", "distance_Å": 7.03, "neighbours": 16, "J_meV": 0.26}, {"pair": "Ni–Ni", "distance_Å": 7.53, "neighbours": 2, "J_meV": -0.88}, {"pair": "Ni–Ni", "distance_Å": 8.39, "neighbours": 8, "J_meV": 0.3}, {"pair": "Ni–Ni", "distance_Å": 8.81, "neighbours": 8, "J_meV": 0.37}]}, "structure": {"cell": {"a": 3.753, "c": 7.534}, "sites": [["Ni", "2a", 0, 0, 0], ["Rh", "2c", 0, 0.5, 0.25], ["Ir", "2b", 0, 0, 0.5], ["Ir", "2d", 0, 0.5, 0.75]], "relaxed_in": "r²SCAN", "starting_structure": "a calculated one from the Alexandria database"}, "ground_state": {"method": "r²SCAN", "program": "dft", "energy_above_hull_meV_per_atom": 17, "magnetic_order": "ferromagnetic", "kind_of_order_is_decided_in_this_method": false}, "notes_on_the_results": {"notes": ["In this calculation it is a metal. The moments on Rh (0.18 μB), Ir1 (0.17 μB) and Ir2 (0.15 μB) count as induced, and not as spins. Induced moments are by Hirshfeld's partitioning.", "All of one atom's couplings add up to: Ni +42.5 meV. The model fades them out between 12 and 24 Å, and each sum is of the faded ones, though the chief couplings are given whole. Couplings that aren't listed change these sums markedly.", "Cooled in UppASD, the model ends in a spiral with a period of about 37 Å, 0.16 meV per spin below this order. That gain is 0.7% of the cooled state's energy. In that state the Ni–Ni pairs at 4.61 Å that are parallel in this order have a mean cosine of +0.95, and the Ni–Ni pairs at 13.53 Å that are parallel in this order have a mean cosine of 0.00.", "In a classical Monte Carlo (UppASD) the cooled state orders at 92 K, against 165 K in mean field. Since that state isn't the collinear order that was calculated, neither of its temperatures is given as a value. Couplings from small turns may not hold so far from the calculated order, so they suggest only that turning some spins would lower it.", "The response is on a k-mesh of 2,025 points, with a smearing of 0.1 eV.", "A metal's distant couplings converge slowly. In our test on 142 metals of up to 16 atoms, by the force theorem, a k-mesh 1.5 times as fine, with the couplings faded out by 36 Å, changed the mean-field temperature by a median 1%. It changed those stiffnesses and magnon speeds that we would give as values by a median 3%, and one in ten by over 14%, and it reversed the order's stability against small turns in 9 of the metals.", "The remaining notes are on the crystal's structure and ground state.", "The magnetic order is undecided, since the lowest states are too close to rank with confidence."]}, "run_times": {"this_property": ["r²SCAN single point (4 atoms, 245 k-points, spin-polarised, light settings): 7 s on 4 vCPUs (AMD EPYC).", "r²SCAN single point with exchange couplings (4 atoms, 2,025 k-points, spin-polarised): 16 min on 4 vCPUs (Intel Xeon).", "UppASD, classical Heisenberg Monte Carlo temperature scan with the model's ground state (1 spin and 527 couplings per cell, supercells of some thousands of spins): 27 min on 2 vCPUs (AMD EPYC).", "Together these used 2.0 vCPU-hours."]}}